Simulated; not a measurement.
{"formula": "NaNbO3", "space_group": "R3c", "property": "infrared spectrum", "method": {"name": "r²SCAN, from the harmonic vibrations at Γ and the Born charges", "program": "dft", "known_error": "In our tests of r²SCAN on 200 measured infrared and Raman lines of 41 crystals, half of the frequencies were within 1.6% and nine in ten within 7%, soft ones worst, but no intensity was compared with a measurement."}, "notes": ["By symmetry, the optical modes are 4A1 + 9E, seen in both Raman and infrared spectra; and 5A2, seen in neither.", "Only a few kinds of bond are examined in naming a mode's motion, so it may also stretch others.", "The lines are at their harmonic, transverse frequencies. Stability away from Γ wasn't calculated. Intensities are areas, averaged over directions and for a mole of the formula as it's written. A relative one has the largest as 100, and is null where symmetry forbids the line. Brackets give the direction of the field that is absorbed. Only the main shares of the kinetic energy are given.", "The remaining notes are on the crystal's structure and ground state.", "In a wide-gap oxide of Ti, V, Nb, Ta, Mo or W, the gap in r²SCAN is typically 0 to 15% below the measured edge of absorption, by our tests."], "caution": "Some of these results are doubtful; see the notes after them.", "values": {"infrared_active_lines": 13, "strongest_line_cm-1": 557, "its_intensity_km_per_mol": 2756, "total_intensity_km_per_mol": 8625, "highest_polar_longitudinal_frequency_cm-1": 858, "lines": [{"frequency_cm-1": 101, "symmetry": "E (⊥ c)", "relative_intensity": 13, "raman_active": true, "kinetic_energy": "O 87%"}, {"frequency_cm-1": 150, "symmetry": "A1 (∥ c)", "relative_intensity": 7, "raman_active": true, "kinetic_energy": "Na 79%, O 18%"}, {"frequency_cm-1": 155, "symmetry": "A2", "relative_intensity": null, "raman_active": false, "kinetic_energy": "Na 98%"}, {"frequency_cm-1": 202, "symmetry": "E (⊥ c)", "relative_intensity": 0, "raman_active": true, "kinetic_energy": "Na 77%"}, {"frequency_cm-1": 205, "symmetry": "E (⊥ c)", "relative_intensity": 0, "raman_active": true, "kinetic_energy": "Na 96%"}, {"frequency_cm-1": 212, "symmetry": "A1 (∥ c)", "relative_intensity": 8, "raman_active": true, "kinetic_energy": "O 85%"}, {"frequency_cm-1": 234, "symmetry": "E (⊥ c)", "relative_intensity": 81, "raman_active": true, "kinetic_energy": "O 62%, Nb 36%"}, {"frequency_cm-1": 258, "symmetry": "E (⊥ c)", "relative_intensity": 2, "raman_active": true, "kinetic_energy": "O 83%"}, {"frequency_cm-1": 259, "symmetry": "A2", "relative_intensity": null, "raman_active": false, "kinetic_energy": "O 82%, Nb 17%"}, {"frequency_cm-1": 266, "symmetry": "A1 (∥ c)", "relative_intensity": 29, "raman_active": true, "kinetic_energy": "O 70%, Nb 29%"}, {"frequency_cm-1": 318, "symmetry": "E (⊥ c)", "relative_intensity": 26, "raman_active": true, "kinetic_energy": "Nb 53%, O 46%", "motion": "stretches Nb–O"}, {"frequency_cm-1": 356, "symmetry": "A2", "relative_intensity": null, "raman_active": false, "kinetic_energy": "Nb 80%, O 20%"}, {"frequency_cm-1": 417, "symmetry": "A2", "relative_intensity": null, "raman_active": false, "kinetic_energy": "O 98%"}, {"frequency_cm-1": 428, "symmetry": "E (⊥ c)", "relative_intensity": 0, "raman_active": true, "kinetic_energy": "O 100%"}, {"frequency_cm-1": 557, "symmetry": "E (⊥ c)", "relative_intensity": 100, "raman_active": true, "kinetic_energy": "O 98%", "motion": "stretches Nb–O"}, {"frequency_cm-1": 611, "symmetry": "A1 (∥ c)", "relative_intensity": 44, "raman_active": true, "kinetic_energy": "O 98%", "motion": "stretches Nb–O"}, {"frequency_cm-1": 651, "symmetry": "E (⊥ c)", "relative_intensity": 1, "raman_active": true, "kinetic_energy": "O 83%, Nb 17%", "motion": "stretches Nb–O"}, {"frequency_cm-1": 916, "symmetry": "A2", "relative_intensity": null, "raman_active": false, "kinetic_energy": "O 99%", "motion": "stretches Nb–O"}]}, "structure": {"cell": {"a": 5.488, "c": 13.77}, "sites": [["Na", "6a", 0, 0, 0], ["Nb", "6a", 0, 0, 0.2396], ["O", "18b", 0.0988, 0.3366, 0.3066]], "relaxed_in": "r²SCAN", "starting_structure": "a measured one from the Crystallography Open Database"}, "ground_state": {"method": "r²SCAN", "program": "dft", "energy_above_hull_meV_per_atom": 0, "magnetic_order": "none"}, "notes_on_the_results": {"notes": ["The second strongest line, at 234 cm⁻¹, is 81% as strong as the strongest, so a small error could make them change places.", "The Born charges, as means over directions and each element's atoms, are 1.10 for Na, 7.44 for Nb and −2.85 for O. A line's dipole needn't follow from the mean Born charges, since their principal values run from −5.71 to −1.36 for O."]}, "run_times": {"this_property": ["r²SCAN DFPT Γ-point phonons, permittivity and Born charges with their ground state (10 atoms, 108 k-points, further k-points of its own for the field's response): 39 s on 4 vCPUs (Intel Xeon 6975P-C)."]}}